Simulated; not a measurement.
{"formula": "CaTiF5", "space_group": "C2/c", "property": "refractive index and optical absorption", "method": {"name": "r²SCAN+U by independent particles, moved to HSE06's gap, without excitons, local fields, phonons or spin–orbit coupling", "program": "dft", "known_error": "We have no test on magnets, and in our tests on 54 other crystals with direct gaps over 1.2 eV, it missed the refractive index measured below the gap by 3% on average."}, "notes": ["In a magnet one shift for all transitions is crude, and those within an ion's own shell, which colour many such crystals, are missing.", "The onsets share the error of HSE06's gap. In our tests on 44 magnetic insulators of 3d metals, HSE06 missed the measured gap, mostly an edge of absorption, by 0.7 eV on average, and was usually too wide.", "Coordinates of k are in the reciprocal axes of the conventional cell.", "The remaining notes are on the crystal's structure and ground state.", "In our tests on five chlorides and bromides, the gap in r²SCAN with a U was up to 1.5 eV too narrow. We have tested no fluoride, whose gap may be several eV too narrow.", "r²SCAN+U can choose the wrong magnetic order, or give one to a crystal that really has none.", "A U can give moments to a compound with one d electron that really has none, as it does the metal SrVO₃, and VO₂, whose ions really pair."], "caution": "Some of these results are doubtful; see the notes after them.", "structure": {"cell": {"a": 9.09, "b": 6.614, "c": 7.679, "beta": 114.9}, "sites": [["Ca", "4e", 0, 0.4579, 0.25], ["Ti", "4a", 0, 0, 0], ["F", "4e", 0, 0.0966, 0.25], ["F", "8f", 0.0115, 0.3013, 0.9688], ["F", "8f", 0.2295, 0.0211, 0.6192]], "relaxed_in": "r²SCAN+U (U = 1.4 eV on Ti)", "starting_structure": "a measured one from the Crystallography Open Database"}, "values": {"refractive_index_at_long_wavelengths": 1.46, "electronic_permittivity": 2.13, "refractive_index_at_589_nm": 1.47, "refractive_index_at_589_nm_by_polarisation": {"along c": 1.45, "along b": 1.46, "perpendicular to the bc plane": 1.5}, "birefringence_at_long_wavelengths": 0.046, "birefringence_at_589_nm": 0.048, "abbe_number": 68, "onset_of_direct_absorption_at_1_per_μm_eV": 5.67, "onset_above_band_gap_eV": 2.34, "onset_of_direct_absorption_at_10_per_μm_eV": 8.11, "direct_absorption_at_589_nm_per_μm": 0, "efficiency_of_an_ideal_solar_cell_0.5_μm_thick_by_direct_absorption_percent": 0.1}, "ground_state": {"method": "r²SCAN+U", "program": "dft", "energy_above_hull_meV_per_atom": 0, "magnetic_order": "ferromagnetic", "kind_of_order_is_decided_in_this_method": false}, "notes_on_the_results": {"notes": ["Every transition is moved up by 1.26 eV, which makes the least direct gap 3.33 eV, as in HSE06. That is also its band gap.", "The transition across r²SCAN+U's least direct gap, at the zone-boundary point k = (1, 0, 0), is forbidden or nearly so: its Kane energy 2|p|²/m is under 0.01 eV. No transition at that point up to 3.0 eV higher has a mean Kane energy of 1 eV.", "Direct absorption that is under 1 per μm, but can still matter in a thick piece, begins at the least direct gap of 3.33 eV.", "Some polarisation reaches 1 per μm at 4.98 eV, but from 6.54 to 7.18 eV none does, and only at 8.02 eV do they all.", "Up to 10 eV, the mean ε₂, smoothed, has peaks of 1.3 at 8.3 eV and 1.6 at 9.0 eV.", "A weaker band lies below the main absorption, and the onset at 1 per μm may be either's.", "The remaining notes are on the crystal's structure and ground state.", "The magnetic order is undecided, since the lowest states are too close to rank with confidence."]}, "run_times": {"this_property": ["HSE06 single point with band energies (14 atoms, 45 k-points, bands at 1 k-point, spin-polarised): 87 s on 16 vCPUs (AMD EPYC).", "r²SCAN+U single point with independent-particle optics, 2 runs (14 atoms, 240 k-points, spin-polarised): 23 s (1 k-point for the optics, 41 empty bands) and 20 min (65 empty bands) on 16 vCPUs.", "Together these used 5.7 vCPU-hours."]}}